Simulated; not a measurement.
{"formula": "Li2Pd(SO4)2", "space_group": "P-1", "property": "relaxed structure and formation energy", "method": {"name": "r²SCAN", "program": "dft", "known_error": "On oxides and halides in our tests, it missed measured formation enthalpies by 0.07 eV per atom and volumes by 1% on average. Its competing phases and elements may have used any of our builds. Put on one zero, their energies agreed within 0.13 meV per atom in nine of ten, but about one magnetic run in fifty ended in another state."}, "notes": ["A learned potential took the relaxation's first steps, and DFT finished it. No distortion of lower symmetry was looked for, except any that an order of spins or orbitals brings, so the crystal may be unstable against one.", "The hull is built from a list of measured and predicted phases of these elements, in the same method. Most of those were relaxed by a learned potential and then loosely by DFT, which in a few left the potential's cell as it was.", "In our tests the cohesive energies of 22 transition metals missed by 0.4 eV per atom on average, and a compound carries its elements' errors in proportion.", "A label such as O1 counts that element's sites, in the structure's order.", "Our list of phases has no other structure of this formula, so none was compared.", "In our tests on compounds of Rh, Ir, Pd, Pt or Au with oxygen or a halogen, the gap in r²SCAN was typically 30 to 50% narrower than HSE06's, which may itself be too wide."], "structure": {"cell": {"a": 4.809, "b": 5.431, "c": 6.441, "alpha": 72.64, "beta": 87.32, "gamma": 67.18}, "sites": [["Li", "2i", 0.2987, 0.2438, 0.3125], ["Pd", "1a", 0, 0, 0], ["S", "2i", 0.3558, 0.3509, 0.7676], ["O", "2i", 0.1487, 0.6359, 0.6594], ["O", "2i", 0.2416, 0.236, 0.9833], ["O", "2i", 0.3485, 0.6391, 0.1723], ["O", "2i", 0.4077, 0.1621, 0.6358]], "relaxed_in": "r²SCAN", "before_relaxation": {"source": "a guess, made by putting other elements into another crystal's structure, and relaxing or resizing it with learned potentials", "space_group": "P-1", "cell": {"a": 4.781, "b": 5.471, "c": 6.43, "alpha": 73.08, "beta": 87.38, "gamma": 66.93}, "sites": [["Li", "2i", 0.3037, 0.2466, 0.3096], ["Pd", "1a", 0, 0, 0], ["S", "2i", 0.3554, 0.3475, 0.7675], ["O", "2i", 0.1462, 0.6298, 0.6591], ["O", "2i", 0.2413, 0.2354, 0.9835], ["O", "2i", 0.3479, 0.6409, 0.1728], ["O", "2i", 0.4096, 0.1579, 0.6363]]}}, "values": {"formation_energy_eV_per_atom": -1.599, "energy_above_hull_meV_per_atom": 0, "cohesive_energy_eV_per_atom": 4.36, "band_gap_eV": 1.95, "gap_is_direct": false, "least_direct_gap_eV": 1.97, "density_g_per_cm3": 3.52, "volume_Å3_per_atom": 11.35, "magnetic_order": "none", "dimensions_of_bonding": 3, "is_polar": false, "nearest_neighbours_Å": {"S–O": 1.45, "Li–O": 2.01, "Pd–O": 2.02}, "neighbours": {"Li": "5 O (1 at 2.01, 2 at 2.04 and 2 at 2.17 Å) [distorted LiO₅ trigonal bipyramid]", "Pd": "4 O (2 at 2.02 and 2 at 2.05 Å) [PdO₄ square]", "S": "4 O (1 at 1.45, 1 at 1.46 and 2 at 1.52 Å)", "O1": "1 S at 1.45 Å and 1 Li at 2.01 Å", "O2 and O3": "1 S at 1.52 Å, 1 Pd at 2.02 to 2.05 Å and 1 Li at 2.17 Å", "O4": "1 S at 1.46 Å and 2 Li at 2.04 Å"}, "shortest_distances_of_other_pairs_Å": {"Li–Li": 3.04, "Li–Pd": 3.35}, "lowest_mixture_of_other_formulas": [{"formula": "Li2SO4", "space_group": "P2_1/c", "share_of_atoms": 0.538, "formation_energy_eV_per_atom": -2.043, "structure_is_from": "the Materials Project"}, {"formula": "PdSO4", "space_group": "P4_2/m", "share_of_atoms": 0.462, "formation_energy_eV_per_atom": -1.07, "structure_is_from": "OQMD"}], "energy_above_that_mixture_meV_per_atom": -4}, "notes_on_the_results": {"notes": ["Through its 5 O, Li shares an edge with 1 Li, and corners with 2 Pd and 5 S. Through its 4 O, Pd shares corners with 4 Li and 4 S. Through its 4 O, S shares corners with 5 Li and 2 Pd.", "The formation energy is relative to bcc Li, fcc Pd (ferromagnetic in r²SCAN, unlike the real metal; the moments lower that metal by about 10 meV per Pd atom), orthorhombic S₈ and O₂ molecules.", "The relaxed crystal is itself among the listed phases, one built by analogy with a form of Na₂PdS₂O₈.", "No moments survive from a start with parallel spins.", "The band gap is indirect, from the zone-boundary point k = (0.5, 0.5, 0.5) to a point near k = (0.33, 0.52, −0.23). The least direct gap lies at the zone-boundary point k = (0.5, 0.5, 0.5). Here k is in the reciprocal axes of the conventional cell."]}, "run_times": {"relaxation_and_ground_state": ["The learned potential PET-MAD, first guess at the structure, which DFT may not use (13 atoms): 22 s on 4 vCPUs (Intel Xeon).", "r²SCAN single point (13 atoms, 75 k-points, spin-polarised): 16 s on 4 vCPUs (Intel Xeon).", "r²SCAN single point (13 atoms, 280 k-points): 10 s on 16 vCPUs (Intel Xeon).", "r²SCAN relaxation (13 atoms, 75 k-points, 8 steps): 9 s on 16 vCPUs (Intel Xeon).", "r²SCAN single point with band energies (13 atoms, 75 k-points, bands at 228 k-points): 6 s on 16 vCPUs (AMD EPYC).", "r²SCAN single point with band energies (13 atoms, 75 k-points, bands at 22 k-points): 8 s on 4 vCPUs (AMD EPYC).", "Together these used 9.7 vCPU-minutes."]}}